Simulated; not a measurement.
{"formula": "EuGa2", "space_group": "P6/mmm", "property": "altermagnetism and spin splitting", "method": {"name": "r²SCAN", "program": "dft", "known_error": "Its classing of a given order agreed with a second analysis for all 137 antiferromagnets in our tests, so it is as sure as the calculated order and structure."}, "notes": ["The remaining notes are on the crystal's structure and ground state.", "r²SCAN puts Eu's filled 4f levels too high, which narrows the gap of a compound of divalent Eu or closes it, and its volume can be 5% too small.", "r²SCAN can choose the wrong magnetic order in a metal."], "structure": {"cell": {"a": 4.271, "c": 4.512}, "sites": [["Eu", "1a", 0, 0, 0], ["Ga", "2d", "1/3", "2/3", 0.5]], "relaxed_in": "r²SCAN", "starting_structure": "a calculated one from the Materials Project"}, "values": {"is_altermagnet": false, "largest_spin_moment_within_a_sphere_μB": 6.82}, "ground_state": {"method": "r²SCAN", "program": "dft", "energy_above_hull_meV_per_atom": 0, "magnetic_order": "antiferromagnetic"}, "notes_on_the_results": {"notes": ["In the calculated order, spins are opposed in 2/3 of the Eu–Eu pairs at 4.27 Å and in none at 4.51 Å. The real crystal's pattern can be another.", "It isn't an altermagnet, since a translation takes one spin's atoms to the other's, which makes the two spins' bands the same at every k-point. None of the orders that were searched is one."]}}